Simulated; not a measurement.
{"series": "recombinative desorption, as the top layers change (reaction: H* + H* → H₂(g); crystal: Ge; face: (001)-2×1; cover of the other sites: H; site: neighbouring atoms of two dimers in one row)", "what_changes": "the top layers", "about": "These values are gathered from the members' own records, and the series may have further members that aren't given here. A pair of members is compared in the methods that have both. The methods disagree on it if two put it in opposite orders, each by more than any stated margin, and it's otherwise too close to tell if one is within that margin. Signs are counted likewise. A percentage is null where the mean size is within the margin. Agreement between methods doesn't show that they're right.", "quantities": [{"quantity": "the barrier from the lowest earlier minimum on the surface to the saddle, in eV", "methods_and_checks": [{"for": ["the crystal's own, at neighbouring atoms of two dimers in one row (Ge–H and Ge–H)"], "about": "Plane-wave PAW DFT on slabs in the DFT code, with no zero-point terms. A learned potential proposed the structures, r²SCAN+rVV10 converged them, and any other method is a single point on those. This sort of step missed our check against measurements. Against 6 measured barriers to the desorption of H₂ from Si, Ge and diamond, and of HCl and HBr from Ge, with zero-point terms added and the lowest of our mechanisms for each, r²SCAN+rVV10 was off by 0.33 eV on average (15% of their mean size), and too high in 4. On the same structures the error was 0.34 eV (15%) in HSE06-D3(BJ), 0.43 eV (19%) in rev-vdW-DF2, 0.49 eV (21%) in RPBE. Of 8 differences over 0.3 eV between those cases, r²SCAN+rVV10 had the right sign in 8, and was off by 0.63 eV (39%) on average. Most of the references rest on desorption peaks with an assumed prefactor, and are uncertain by about 15%. The largest misses, on diamond, are each for one mechanism. RPBE has no dispersion term, so can put a state that dispersion binds, as it does a large adsorbed molecule, far too high. The methods' agreement is therefore also counted without it. A value “on a cluster” is a hybrid's on the slab, corrected to the named method on a cluster that is cut from it, and so isn't independent of that hybrid's."}, {"for": ["with its top layer of Si, at neighbouring atoms of two dimers in one row (Si–H and Si–H)"], "about": "Plane-wave PAW DFT on slabs in the DFT code, with no zero-point terms. A learned potential proposed the structures, r²SCAN+rVV10 converged them, and any other method is a single point on those. This sort of step missed our check against measurements. Against 6 measured barriers to the desorption of H₂ from Si, Ge and diamond, and of HCl and HBr from Ge, with zero-point terms added and the lowest of our mechanisms for each, r²SCAN+rVV10 was off by 0.33 eV on average (15% of their mean size), and too high in 4. On the same structures the error was 0.34 eV (15%) in HSE06-D3(BJ), 0.43 eV (19%) in rev-vdW-DF2, 0.49 eV (21%) in RPBE. Of 8 differences over 0.3 eV between those cases, r²SCAN+rVV10 had the right sign in 8, and was off by 0.63 eV (39%) on average. Most of the references rest on desorption peaks with an assumed prefactor, and are uncertain by about 15%. The largest misses, on diamond, are each for one mechanism. RPBE has no dispersion term, so can put a state that dispersion binds, as it does a large adsorbed molecule, far too high. The methods' agreement is therefore also counted without it."}], "members": [{"member": "the crystal's own, at neighbouring atoms of two dimers in one row (Ge–H and Ge–H)", "r²SCAN+rVV10": 1.66, "HSE06-D3(BJ)": 1.72, "rev-vdW-DF2": 1.33, "RPBE": 1.4, "ωB97M-V on a cluster": 2.23}, {"member": "with its top layer of Si, at neighbouring atoms of two dimers in one row (Si–H and Si–H)", "r²SCAN+rVV10": 2.35, "HSE06-D3(BJ)": 2.34, "rev-vdW-DF2": 2.06, "RPBE": 2.11}], "agreement": {"margin": 0.03, "all methods but RPBE and ωB97M-V on a cluster": {"on_each_member's_sign": {"agree": 2, "disagree": 0}, "on_each_pair's_order": {"agree": 1, "disagree": 0}}, "all methods": {"on_each_member's_sign": {"agree": 2, "disagree": 0}, "on_each_pair's_order": {"agree": 1, "disagree": 0}}, "HSE06-D3(BJ) against r²SCAN+rVV10": {"on_each_member's_sign": {"agree": 2, "disagree": 0}, "on_each_pair's_order": {"agree": 1, "disagree": 0}, "mean_difference": 0.025, "mean_absolute_difference_as_percent_of_the_mean_size": 1.7, "mean_absolute_difference_in_changes_between_members_as_percent_of_their_mean_size": 10.1}, "rev-vdW-DF2 against r²SCAN+rVV10": {"on_each_member's_sign": {"agree": 2, "disagree": 0}, "on_each_pair's_order": {"agree": 1, "disagree": 0}, "mean_difference": -0.31, "mean_absolute_difference_as_percent_of_the_mean_size": 15.5, "mean_absolute_difference_in_changes_between_members_as_percent_of_their_mean_size": 5.8}, "RPBE against r²SCAN+rVV10": {"on_each_member's_sign": {"agree": 2, "disagree": 0}, "on_each_pair's_order": {"agree": 1, "disagree": 0}, "mean_difference": -0.25, "mean_absolute_difference_as_percent_of_the_mean_size": 12.5, "mean_absolute_difference_in_changes_between_members_as_percent_of_their_mean_size": 2.9}}}, {"quantity": "the largest rise on the whole way from the reactants to the products, any desorption included, in eV", "methods_and_checks": [{"for": ["the crystal's own, at neighbouring atoms of two dimers in one row (Ge–H and Ge–H)"], "about": "Plane-wave PAW DFT on slabs in the DFT code, with no zero-point terms. A learned potential proposed the structures, r²SCAN+rVV10 converged them, and any other method is a single point on those. This sort of step missed our check against measurements. Against 6 measured barriers to the desorption of H₂ from Si, Ge and diamond, and of HCl and HBr from Ge, with zero-point terms added and the lowest of our mechanisms for each, r²SCAN+rVV10 was off by 0.33 eV on average (15% of their mean size), and too high in 4. On the same structures the error was 0.34 eV (15%) in HSE06-D3(BJ), 0.43 eV (19%) in rev-vdW-DF2, 0.49 eV (21%) in RPBE. Of 8 differences over 0.3 eV between those cases, r²SCAN+rVV10 had the right sign in 8, and was off by 0.63 eV (39%) on average. Most of the references rest on desorption peaks with an assumed prefactor, and are uncertain by about 15%. The largest misses, on diamond, are each for one mechanism. RPBE has no dispersion term, so can put a state that dispersion binds, as it does a large adsorbed molecule, far too high. The methods' agreement is therefore also counted without it. A value “on a cluster” is a hybrid's on the slab, corrected to the named method on a cluster that is cut from it, and so isn't independent of that hybrid's."}, {"for": ["with its top layer of Si, at neighbouring atoms of two dimers in one row (Si–H and Si–H)"], "about": "Plane-wave PAW DFT on slabs in the DFT code, with no zero-point terms. A learned potential proposed the structures, r²SCAN+rVV10 converged them, and any other method is a single point on those. This sort of step missed our check against measurements. Against 6 measured barriers to the desorption of H₂ from Si, Ge and diamond, and of HCl and HBr from Ge, with zero-point terms added and the lowest of our mechanisms for each, r²SCAN+rVV10 was off by 0.33 eV on average (15% of their mean size), and too high in 4. On the same structures the error was 0.34 eV (15%) in HSE06-D3(BJ), 0.43 eV (19%) in rev-vdW-DF2, 0.49 eV (21%) in RPBE. Of 8 differences over 0.3 eV between those cases, r²SCAN+rVV10 had the right sign in 8, and was off by 0.63 eV (39%) on average. Most of the references rest on desorption peaks with an assumed prefactor, and are uncertain by about 15%. The largest misses, on diamond, are each for one mechanism. RPBE has no dispersion term, so can put a state that dispersion binds, as it does a large adsorbed molecule, far too high. The methods' agreement is therefore also counted without it."}], "members": [{"member": "the crystal's own, at neighbouring atoms of two dimers in one row (Ge–H and Ge–H)", "r²SCAN+rVV10": 1.66, "HSE06-D3(BJ)": 1.72, "rev-vdW-DF2": 1.33, "RPBE": 1.4, "ωB97M-V on a cluster": 2.23}, {"member": "with its top layer of Si, at neighbouring atoms of two dimers in one row (Si–H and Si–H)", "r²SCAN+rVV10": 2.35, "HSE06-D3(BJ)": 2.34, "rev-vdW-DF2": 2.17, "RPBE": 2.11}], "agreement": {"margin": 0.03, "all methods but RPBE and ωB97M-V on a cluster": {"on_each_member's_sign": {"agree": 2, "disagree": 0}, "on_each_pair's_order": {"agree": 1, "disagree": 0}}, "all methods": {"on_each_member's_sign": {"agree": 2, "disagree": 0}, "on_each_pair's_order": {"agree": 1, "disagree": 0}}, "HSE06-D3(BJ) against r²SCAN+rVV10": {"on_each_member's_sign": {"agree": 2, "disagree": 0}, "on_each_pair's_order": {"agree": 1, "disagree": 0}, "mean_difference": 0.025, "mean_absolute_difference_as_percent_of_the_mean_size": 1.7, "mean_absolute_difference_in_changes_between_members_as_percent_of_their_mean_size": 10.1}, "rev-vdW-DF2 against r²SCAN+rVV10": {"on_each_member's_sign": {"agree": 2, "disagree": 0}, "on_each_pair's_order": {"agree": 1, "disagree": 0}, "mean_difference": -0.255, "mean_absolute_difference_as_percent_of_the_mean_size": 12.7, "mean_absolute_difference_in_changes_between_members_as_percent_of_their_mean_size": 21.7}, "RPBE against r²SCAN+rVV10": {"on_each_member's_sign": {"agree": 2, "disagree": 0}, "on_each_pair's_order": {"agree": 1, "disagree": 0}, "mean_difference": -0.25, "mean_absolute_difference_as_percent_of_the_mean_size": 12.5, "mean_absolute_difference_in_changes_between_members_as_percent_of_their_mean_size": 2.9}}}, {"quantity": "the reaction energy, in eV", "methods_and_checks": [{"for": ["the crystal's own, at neighbouring atoms of two dimers in one row (Ge–H and Ge–H)"], "about": "Plane-wave PAW DFT on slabs in the DFT code, with no zero-point terms. A learned potential proposed the structures, r²SCAN+rVV10 converged them, and any other method is a single point on those. This sort of step missed our check against measurements. Against 6 measured barriers to the desorption of H₂ from Si, Ge and diamond, and of HCl and HBr from Ge, with zero-point terms added and the lowest of our mechanisms for each, r²SCAN+rVV10 was off by 0.33 eV on average (15% of their mean size), and too high in 4. On the same structures the error was 0.34 eV (15%) in HSE06-D3(BJ), 0.43 eV (19%) in rev-vdW-DF2, 0.49 eV (21%) in RPBE. Of 8 differences over 0.3 eV between those cases, r²SCAN+rVV10 had the right sign in 8, and was off by 0.63 eV (39%) on average. Most of the references rest on desorption peaks with an assumed prefactor, and are uncertain by about 15%. The largest misses, on diamond, are each for one mechanism. RPBE has no dispersion term, so can put a state that dispersion binds, as it does a large adsorbed molecule, far too high. The methods' agreement is therefore also counted without it. A value “on a cluster” is a hybrid's on the slab, corrected to the named method on a cluster that is cut from it, and so isn't independent of that hybrid's."}, {"for": ["with its top layer of Si, at neighbouring atoms of two dimers in one row (Si–H and Si–H)"], "about": "Plane-wave PAW DFT on slabs in the DFT code, with no zero-point terms. A learned potential proposed the structures, r²SCAN+rVV10 converged them, and any other method is a single point on those. This sort of step missed our check against measurements. Against 6 measured barriers to the desorption of H₂ from Si, Ge and diamond, and of HCl and HBr from Ge, with zero-point terms added and the lowest of our mechanisms for each, r²SCAN+rVV10 was off by 0.33 eV on average (15% of their mean size), and too high in 4. On the same structures the error was 0.34 eV (15%) in HSE06-D3(BJ), 0.43 eV (19%) in rev-vdW-DF2, 0.49 eV (21%) in RPBE. Of 8 differences over 0.3 eV between those cases, r²SCAN+rVV10 had the right sign in 8, and was off by 0.63 eV (39%) on average. Most of the references rest on desorption peaks with an assumed prefactor, and are uncertain by about 15%. The largest misses, on diamond, are each for one mechanism. RPBE has no dispersion term, so can put a state that dispersion binds, as it does a large adsorbed molecule, far too high. The methods' agreement is therefore also counted without it."}], "members": [{"member": "the crystal's own, at neighbouring atoms of two dimers in one row (Ge–H and Ge–H)", "r²SCAN+rVV10": 1.65, "HSE06-D3(BJ)": 1.67, "rev-vdW-DF2": 1.18, "RPBE": 1.08, "ωB97M-V on a cluster": 1.8}, {"member": "with its top layer of Si, at neighbouring atoms of two dimers in one row (Si–H and Si–H)", "r²SCAN+rVV10": 2.28, "HSE06-D3(BJ)": 2.31, "rev-vdW-DF2": 2.17, "RPBE": 2.04}], "agreement": {"margin": 0.03, "all methods but RPBE and ωB97M-V on a cluster": {"on_each_member's_sign": {"agree": 2, "disagree": 0}, "on_each_pair's_order": {"agree": 1, "disagree": 0}}, "all methods": {"on_each_member's_sign": {"agree": 2, "disagree": 0}, "on_each_pair's_order": {"agree": 1, "disagree": 0}}, "HSE06-D3(BJ) against r²SCAN+rVV10": {"on_each_member's_sign": {"agree": 2, "disagree": 0}, "on_each_pair's_order": {"agree": 1, "disagree": 0}, "mean_difference": 0.025, "mean_absolute_difference_as_percent_of_the_mean_size": 1.3, "mean_absolute_difference_in_changes_between_members_as_percent_of_their_mean_size": 1.6}, "rev-vdW-DF2 against r²SCAN+rVV10": {"on_each_member's_sign": {"agree": 2, "disagree": 0}, "on_each_pair's_order": {"agree": 1, "disagree": 0}, "mean_difference": -0.29, "mean_absolute_difference_as_percent_of_the_mean_size": 14.8, "mean_absolute_difference_in_changes_between_members_as_percent_of_their_mean_size": 57.1}, "RPBE against r²SCAN+rVV10": {"on_each_member's_sign": {"agree": 2, "disagree": 0}, "on_each_pair's_order": {"agree": 1, "disagree": 0}, "mean_difference": -0.405, "mean_absolute_difference_as_percent_of_the_mean_size": 20.6, "mean_absolute_difference_in_changes_between_members_as_percent_of_their_mean_size": 52.4}}}]}